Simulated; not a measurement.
{"title": "Diffusion of H through TaB₂, as an interstitial", "series": ["H in conducting borides, oxides and phosphides, between the sites", "Light impurities in TaB₂, between the sites"], "method": "Plane-wave PAW DFT in VASP 6.6.1, in a neutral periodic cell of the ideal crystal, of fixed size, with no spin–orbit coupling. The supercells have no spin, though PBEsol tested the guest's main structures for a moment. The learned potentials PET-OMat-S 1.0 and PET-MAD-S 1.6 proposed structures and shaped the optimiser's steps, and give none of the values. r²SCAN relaxed them with quicker settings: a coarse 2×2×2 k-mesh, a smearing of 0.2 eV, a cutoff of 400 eV, and softer PAW datasets, some with fewer semicore shells. Those also gave the guest's force constants, by central differences with the host held still. Its final energies are single points at 500 eV, with the recommended or harder datasets, on a 5×5×5 mesh in the coarse mesh's density (Harris's energy), extrapolated from a smearing of 0.1 eV to none. For those each structure was given any symmetry that it had within 0.1 Å, and stretched to those datasets' lattice, which was relaxed at 800 eV. r²SCAN+rVV10, PBEsol and RPBE gave single points at those structures on the coarse mesh, stretched to each one's own lattice (for r²SCAN+rVV10 only to first order, by the pressure), and take r²SCAN's correction for the mesh and its force constants. Each relaxed its own gases and elements.", "search": "Between them the potentials found 14 forms and tried 69 paths. r²SCAN's runs on those that could matter numbered 13 for single points, 2 for relaxations and 2 for searches for saddles. Each new saddle that converged was followed down to its ends. Twenty random cases were searched again, harder and from another seed but with the same potentials. They gave no path that was over 0.02 eV (1%) lower. The guest may push out a host atom that stays near, but the crystal has no other defect. In a real film, grain boundaries are often much faster than the lattice.", "definitions": "A migration barrier is the highest saddle of the lowest path found on which the guest can travel without end in those directions, over its lowest form. Directions are on the conventional cell's three axes. The diffusivity is a lone interstitial's, from harmonic transition-state theory for each hop found, summed over the crystal's network of them. It counts only the guest's own vibrations, and leaves out the host's, tunnelling, recrossing, expansion, melting and changes of phase. The theory fails where a barrier is under a few kT, and an error of 0.1 eV is 0.75 decades at 400 °C. The activation energy and D₀ are those of the tangent to ln D against 1/kT. The permeability is the interstitials' steady flux times a film's thickness, with 1 bar of each named gas on one side and no guest on the other. It assumes a dilute solution, surfaces in equilibrium with the gases, and that no compound of the guest forms, so under a reactive gas it's only a coefficient, to be scaled down to the guest's real activity. A relaxation volume is the defect's swelling of the crystal at a fixed shape: the rise in the cell's pressure times its volume, over the bulk modulus for an even scaling of the perfect crystal. A free crystal's can differ much where the crystal is anisotropic or its atoms shift under pressure, and a small one even in sign. The strain energy is roughly what the even swelling would release, and hasn't been taken off.", "known_errors": "The main method was set against measurements of hydrogen in compounds: 1 of its activation energies was off by 22% (0.10 eV too high). That had too few cases for a verdict. Any other quantity here is unchecked. In tests, a still finer mesh moved barriers by up to 0.04 eV (3%) in eight cases, harder datasets at 600 eV by up to 0.01 eV (1%) in six, and a self-consistent density by as much in five. The fine mesh's own correction can be 0.2 eV (about 10%), so the path that the coarse one chose may not be quite the lowest. The cell's size wasn't tested. Relaxation volumes come from the coarse mesh, and were up to 12% off for five interstitials, and probably about 20% for copper's vacancy, though one doubtful test gave 50%. A hop that seemed to lie well under the highest had only one single point, which can miss its top.", "doubts": ["Some of these results are doubtful; see the notes after them."], "host": {"name": "TaB₂", "structure": "AlB₂ type", "space_group": "P6/mmm (191)", "r²SCAN lattice constants, Å": [3.094, 3.093, 3.309], "r²SCAN bulk modulus, under a uniform stretch with no relaxation, GPa": 317, "supercell": "192 sites, about 12 Å or more from their images", "formation energy, eV per atom": {"r²SCAN": -0.67, "r²SCAN+rVV10": -0.68, "PBEsol": -0.71, "RPBE": -0.63}, "r²SCAN mean Bader charges, e": {"Ta": 1.48, "B": -0.74}}, "traps": "In r²SCAN, the B vacancy binds this guest by 1.59 eV. In r²SCAN, the Ta vacancy binds this guest by 1.10 eV. With vacancies in equilibrium, r²SCAN has at most about 10^-17 of the guests as interstitials at 400 °C. So a measured diffusivity would be that much lower, unless the guest moves faster with vacancies, which wasn't calculated. Such traps lower the effective diffusivity, but not the steady permeation by interstitials.", "values": {"migration barrier within the (0 0 1) plane, eV": {"static": {"r²SCAN": 0.42, "r²SCAN+rVV10": 0.43, "PBEsol": 0.43, "RPBE": 0.4}, "with zero-point energies": {"r²SCAN": 0.41, "r²SCAN+rVV10": 0.41, "PBEsol": 0.42, "RPBE": 0.39}}, "migration barrier in all three dimensions, eV": {"static": {"r²SCAN": 1.17, "r²SCAN+rVV10": 1.19, "PBEsol": 1.26, "RPBE": 1.12}, "with zero-point energies": {"r²SCAN": 1.16, "r²SCAN+rVV10": 1.18, "PBEsol": 1.25, "RPBE": 1.11}}, "agreement": "r²SCAN, r²SCAN+rVV10, PBEsol and RPBE put the lowest static barrier from 0.40 to 0.43 eV, a spread of 7% of r²SCAN's value.", "diffusivity in the fastest direction": {"direction, in r²SCAN at 400 °C": "within the (0 0 1) plane", "log₁₀ D, with D in m²/s": {"100 °C": {"r²SCAN": -12.3, "r²SCAN+rVV10": -12.4, "PBEsol": -12.5, "RPBE": -12.1}, "400 °C": {"r²SCAN": -9.7, "r²SCAN+rVV10": -9.8, "PBEsol": -9.8, "RPBE": -9.6}, "800 °C": {"r²SCAN": -8.5, "r²SCAN+rVV10": -8.6, "PBEsol": -8.6, "RPBE": -8.5}}, "activation energy at 400 °C, eV": {"r²SCAN": 0.43, "r²SCAN+rVV10": 0.44, "PBEsol": 0.44, "RPBE": 0.41}, "log₁₀ D₀ at 400 °C, with D₀ in m²/s": {"r²SCAN": -6.5, "r²SCAN+rVV10": -6.5, "PBEsol": -6.5, "RPBE": -6.5}}, "diffusivity in the slowest direction": {"direction, in r²SCAN at 400 °C": "along [0 0 1]", "log₁₀ D, with D in m²/s": {"100 °C": {"r²SCAN": -21.7, "r²SCAN+rVV10": -21.9, "PBEsol": -22.9, "RPBE": -20.9}, "400 °C": {"r²SCAN": -14.5, "r²SCAN+rVV10": -14.7, "PBEsol": -15.2, "RPBE": -14.2}, "800 °C": {"r²SCAN": -11.3, "r²SCAN+rVV10": -11.3, "PBEsol": -11.7, "RPBE": -11.0}}, "activation energy at 400 °C, eV": {"r²SCAN": 1.18, "r²SCAN+rVV10": 1.2, "PBEsol": 1.27, "RPBE": 1.13}, "log₁₀ D₀ at 400 °C, with D₀ in m²/s": {"r²SCAN": -5.7, "r²SCAN+rVV10": -5.7, "PBEsol": -5.7, "RPBE": -5.7}}, "r²SCAN's diffusivity of deuterium over that of H": {"100 °C": 0.76, "400 °C": 0.74, "800 °C": 0.72}, "log₁₀ of the permeability in the fastest direction, in atoms m⁻¹ s⁻¹": {"under H₂": {"100 °C": {"r²SCAN": -23.5, "r²SCAN+rVV10": -23.1, "PBEsol": -20.2, "RPBE": -23.2}, "400 °C": {"r²SCAN": -4.6, "r²SCAN+rVV10": -4.4, "PBEsol": -2.8, "RPBE": -4.4}, "800 °C": {"r²SCAN": 4.2, "r²SCAN+rVV10": 4.3, "PBEsol": 5.3, "RPBE": 4.3}}}}, "the lowest form, in r²SCAN": {"form": "The guest lies 1.65 Å from the nearest site, which is one of B.", "guest's nearest atoms' distances, Å": {"B": [1.78, 1.78], "Ta": [1.82, 1.82, 1.82]}, "guest's Bader charge, e": -0.45, "guest's Bader volume, Å³": 2.9, "quanta of the guest's vibrations, meV": [57, 190, 190], "relaxation volume, Å³": 2.9, "strain energy of the fixed cell, eV": 0.0, "atoms around the guest (x y z from it, Å)": "B 0.00 0.00 1.78; B 0.00 0.00 -1.78; Ta -1.57 -0.91 0.00; Ta 0.00 1.82 0.00; Ta 1.57 -0.91 0.00; B 1.55 0.89 1.67; B 0.00 -1.79 1.67; B -1.55 0.89 1.67; B 1.55 0.89 -1.67; B 0.00 -1.79 -1.67; B -1.55 0.89 -1.67"}, "the highest saddle for travel within the (0 0 1) plane, in r²SCAN": {"on a hop in which": "the guest moves 1.15 Å", "form": "The guest lies 1.23 Å from the nearest site, which is one of B.", "guest's nearest atoms' distances, Å": {"B": [1.34, 1.6]}, "guest's Bader charge, e": -0.6, "guest's Bader volume, Å³": 3.2, "quanta of the guest's vibrations across the path, meV": [177, 235], "relaxation volume, Å³": 3.6, "strain energy of the fixed cell, eV": 0.01, "atoms around the guest (x y z from it, Å)": "B 0.00 0.76 1.11; B 0.00 -1.15 1.11; Ta -1.64 -0.20 -0.72; Ta 1.64 -0.20 -0.72; B 0.00 0.71 -2.32; B 1.55 1.60 1.01; B -1.55 1.60 1.01; B 0.00 -1.09 -2.31; Ta 0.00 2.51 -0.67; B -1.55 -1.97 1.01; B 1.55 -1.97 1.01; Ta 0.00 -2.86 -0.65; Ta -1.54 -0.19 2.68; Ta 1.54 -0.19 2.68; B 1.55 1.60 -2.31; B -1.55 1.60 -2.31; B -3.10 0.70 1.01; B 3.10 0.70 1.01; B -1.55 -1.98 -2.32; B 1.55 -1.98 -2.32; B -3.10 -1.08 1.01; B 3.10 -1.08 1.01"}, "the highest saddle for travel in all three dimensions, in r²SCAN": {"on a hop in which": "the guest moves 1.4 Å", "form": "The guest lies 1.19 Å from the nearest site, which is one of B.", "guest's nearest atoms' distances, Å": {"B": [1.29, 1.29]}, "guest's Bader charge, e": -0.8, "guest's Bader volume, Å³": 3.5, "quanta of the guest's vibrations across the path, meV": [191, 232], "relaxation volume, Å³": 4.8, "strain energy of the fixed cell, eV": 0.01, "atoms around the guest (x y z from it, Å)": "B -0.72 0.98 -0.44; B -0.72 -0.98 -0.44; Ta 0.91 0.00 1.50; B 0.85 1.81 -0.38; B 0.85 -1.81 -0.38; Ta 0.87 0.00 -2.17; B 2.36 0.89 -0.36; B 2.36 -0.89 -0.36; Ta -2.28 0.00 1.30; B -2.26 -1.80 -0.36; B -2.26 1.80 -0.36; Ta -2.25 0.00 -1.99; Ta -0.69 -2.67 1.29; Ta -0.69 2.67 1.29; B -0.70 0.90 2.96; B -0.70 -0.90 2.96; Ta -0.71 -2.71 -2.05; Ta -0.71 2.71 -2.05"}, "path": {"about": "These hops can be repeated without end, with any steps between forms that differ by under 0.35 Å, which are taken to have no barrier and aren't listed. Energies here are r²SCAN's with the quicker settings, which can be 0.1 eV or more off, over form A, which is the lowest. A form with no energy wasn't fully relaxed in DFT, and its shape may be a learned potential's.", "forms": {"A": {"energy, eV": 0.0, "form": "The guest lies 1.65 Å from the nearest site, which is one of B.", "guest's nearest atoms' distances, Å": {"B": [1.78, 1.78], "Ta": [1.82, 1.82, 1.82]}}, "B": {"energy, eV": null, "form": "The guest lies 1.3 Å from the nearest site, which is one of B.", "guest's nearest atoms' distances, Å": {"B": [1.41, 1.42], "Ta": [1.81, 1.81]}}}, "hops": [{"from": "A", "to": "B", "in which": "the guest moves 1.15 Å", "top, eV": 0.42}, {"from": "B", "to": "A", "in which": "the guest moves 1.15 Å", "top, eV": 0.42}]}, "notes_on_the_results": {"doubts": ["In r²SCAN, vacancies of all its elements, in the crystal's own proportions, cost only -1.06 eV each. So the real crystal is probably full of them, and the ideal one may describe it poorly."]}, "run_times": ["a perfect crystal, relaxed in r²SCAN in VASP, 4 runs (1 to 12 atoms): 60 to 417 s each on 32 vCPUs (AMD EPYC, Intel Xeon).", "a perfect crystal, relaxed in PBEsol in VASP, 3 runs (1 to 12 atoms): 65 to 209 s each on 32 vCPUs (AMD EPYC, Intel Xeon).", "a perfect crystal, relaxed in RPBE in VASP, 3 runs (1 to 12 atoms): 53 to 324 s each on 32 vCPUs (AMD EPYC).", "a perfect crystal, relaxed in r²SCAN+rVV10 in VASP, 3 runs (1 to 12 atoms): 73 to 400 s each on 32 vCPUs (AMD EPYC, Intel Xeon).", "a reference gas, relaxed in r²SCAN in VASP, with its vibrations (2 atoms): 197 s on 16 vCPUs (AMD EPYC).", "a reference gas, relaxed in PBEsol in VASP, with its vibrations (2 atoms): 195 s on 16 vCPUs (AMD EPYC).", "a reference gas, relaxed in RPBE in VASP, with its vibrations (2 atoms): 90 s on 16 vCPUs (AMD EPYC).", "a reference gas, relaxed in r²SCAN+rVV10 in VASP, with its vibrations (2 atoms): 550 s on 16 vCPUs (AMD EPYC).", "single points in r²SCAN and r²SCAN+rVV10 in VASP, with Bader charges by critic2, and r²SCAN's levels on the fine mesh, 4 runs (192 to 193 atoms): 3,002 to 6,668 s each on 32 vCPUs (AMD EPYC, Intel Xeon).", "a PBEsol single point in VASP, on the coarse mesh, 4 runs (192 to 193 atoms): 845 to 1,216 s each on 16 vCPUs (AMD EPYC, Intel Xeon).", "a RPBE single point in VASP, on the coarse mesh, 4 runs (192 to 193 atoms): 768 to 1,658 s each on 16 vCPUs (AMD EPYC, Intel Xeon).", "a search for forms and paths with the learned potential PET-OMat-S 1.0, which only proposes structures (193 atoms): 943 s on 8 vCPUs (AMD EPYC).", "a search for forms and paths with the learned potential PET-MAD-S 1.6, which only proposes structures (193 atoms): 3,381 s on 8 vCPUs (Intel Xeon).", "the choice of the next runs, with any further paths from the learned potential PET-OMat-S 1.0, 4 runs: 2 s each on 4 vCPUs (AMD EPYC, Intel Xeon).", "a r²SCAN single point in VASP, to screen a proposed structure, 13 runs (193 atoms): 581 to 1,536 s each on 16 vCPUs (AMD EPYC, Intel Xeon).", "a r²SCAN relaxation in VASP, with the guest's force constants, 2 runs (193 atoms): 3,722 to 4,062 s each on 32 vCPUs (AMD EPYC).", "a r²SCAN search for a saddle in VASP, with the guest's force constants and a descent to its ends, 2 runs (193 atoms): 3,964 to 5,377 s each on 32 vCPUs (AMD EPYC, Intel Xeon).", "PBEsol single points in VASP, with and without spin, 2 runs (193 atoms): 2,180 to 2,380 s each on 16 vCPUs (Intel Xeon)."]}